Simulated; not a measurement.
{"formula": "Cs2PaI5Cl", "space_group": "I4mm", "property": "magnetic ordering temperature, exchange couplings and magnons", "method": {"name": "r²SCAN+rVV10 fit to collinear orders' energies, with a classical Monte Carlo", "program": "The DFT code and UppASD 6.0.2", "known_error": "Our tests had too few crystals with such spins to give its error."}, "notes": ["These values belong to the calculated collinear order, which may well not be the real one, and another order would have others.", "The couplings are from the energies of collinear orders, with the relaxed crystal held. 10 runs were made, in cells of up to 36 atoms. The k-meshes have 8 to 18 points.", "The Curie–Weiss temperature is much rougher than an ordering temperature, and can have the wrong sign where couplings compete.", "With the same couplings, quantum spins S would have mean-field and Curie–Weiss temperatures (S + 1)/S times as large as these classical ones.", "The remaining notes are on the crystal's structure and ground state.", "Few compounds of Pa have been made, so a missing competing phase is likelier than usual.", "A partly filled 5f shell has several states in r²SCAN, and a calculation can end in one that is up to 0.1 eV per atom above the lowest, with another gap and another ranking of the magnetic orders.", "r²SCAN puts the filled 5f levels of protactinium too high and the empty ones too low, so the real gap may be much wider than r²SCAN's, as it was by 1.5 to 2 eV in our tests of three dioxides.", "With spin–orbit coupling a gap in r²SCAN+rVV10 is usually too narrow, so it needn't be nearer the real one than the gap without.", "r²SCAN+rVV10 can choose the wrong magnetic order, or give one to a crystal that really has none."], "caution": "Some of these results are doubtful; see the notes after them.", "values": {"neel_temperature_K": null}, "structure": {"cell": {"a": 8.409, "c": 11.375}, "sites": [["Cs", "4b", 0, 0.5, 0], ["Pa", "2a", 0, 0, 0.2431], ["I", "2a", 0, 0, 0.5079], ["I", "8c", 0.255, 0.255, 0.2516], ["Cl", "2a", 0, 0, 0.0143]], "relaxed_in": "r²SCAN+rVV10", "starting_structure": "a calculated one from the Alexandria database"}, "ground_state": {"method": "r²SCAN+rVV10", "program": "dft", "energy_above_hull_meV_per_atom": 10, "magnetic_order": "antiferromagnetic", "kind_of_order_is_decided_in_this_method": false}, "notes_on_the_results": {"notes": ["Because of the f moments of Pa, none of the figures below is given as a value.", "They are fitted to E = −Σ J e·e over pairs of unit vectors, so a positive J favours parallel spins. There are 2 couplings, out to 8.4 Å, which take in those of longer bonds. The fit misses the energies by 0.00 meV per spin, where those energies span 0.48 meV per spin. The spins are Pa 1.0 μB, by the orders' net moments. Spin–orbit coupling is left out, and the functional describes the f moments of Pa badly, so what follows may be far from the truth.", "The chief couplings in meV, each with the first atom's number of such neighbours and how their spins lie: Pa–Pa −0.05 (8 at 8.23 Å, half opposed), −0.07 (4 at 8.41 Å, opposed).", "All of one atom's couplings add up to: Pa +0.28 meV. In such a sum each counts as positive where it favours this order. In the model, parallel spins lie 0.48 meV per spin above this order, with the structure held.", "In the model this order is stable against every small turn, so no spiral, canting or other order lies lower.", "In a classical Monte Carlo (UppASD) it orders at 0.44 K, against 1.1 K in mean field. In one direction its order has next to no stiffness, since its layers or chains are hardly coupled or since couplings cancel, and a lone layer or chain of such spins never quite orders. So the Monte Carlo's figure is only an estimate: the temperature at which the order spreads across the finite sample that was simulated, or across one of its layers. Whether and where the real crystal orders would depend on its anisotropy and on quantum fluctuations, which are left out. Couplings that oppose this order cancel 41% of those that favour it. The Monte Carlo's figure is sensitive to errors in that share. The Curie–Weiss temperature is −2.6 K for these classical spins.", "Magnons, by UppASD's linear spin-wave theory without anisotropy: their band is 0.96 meV wide, and long waves travel at 0.86 km/s in the fastest direction. The long waves' speed in the slowest direction couldn't be settled. But the long waves depend too much on distant couplings for that to be given as a value.", "The remaining notes are on the crystal's structure and ground state.", "The ground state's moments on protactinium are the spins alone, without the orbital moments that spin–orbit coupling brings. The real moments on protactinium, and their order, may be quite different, or they may vanish.", "The magnetic order is undecided, since the lowest states are too close to rank with confidence. The spins lie 8.2 Å or more apart and hardly couple, so they would be paramagnetic at all but the lowest temperatures.", "The gap depends on the order: in r²SCAN+rVV10 and on the same k-points, another state, with a net moment of 1.0 μB per formula unit, has a gap that is 0.07 eV narrower."]}, "run_times": {"this_property": ["r²SCAN+rVV10 single point, 4 runs (18 atoms, spin-polarised): from 59 s to 72 s (both of those: 18 k-points) on 4 vCPUs (Intel Xeon), summing to 4.4 min.", "r²SCAN+rVV10 single point, 6 runs (spin-polarised): from 12 s (18 atoms, 15 k-points) to 1.8 min (36 atoms, 8 k-points) on 16 vCPUs, summing to 4.1 min.", "UppASD, classical Heisenberg Monte Carlo temperature scan with the model's ground state and spin waves (2 spins and 12 couplings per cell, supercells of some thousands of spins): 45 s on 16 vCPUs (AMD EPYC).", "Together these used 95 vCPU-minutes."]}}